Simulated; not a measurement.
{"property": "formation energy and charge levels of a defect in a 2D semiconductor or insulator", "host": "monolayer SnSe₂ (1T)", "formula": "SnSe2", "defect": "P on a site of Sn", "symbol": "P_Sn", "series": ["Atoms on a site of Sn, in monolayer SnSe₂, with what is put in changing", "Monolayers with P on the site of a cation, with the host changing"], "method": "Plane-wave PAW DFT in our DFT code, on a free-standing monolayer that repeats only in its plane, with no symmetry and no vibrations. r²SCAN+rVV10 made 68 rough relaxations in a cell of 36 sites at one k-point, from different sites, remade bonds, random moves and net spins, and from the lowest neutral shapes among 120 relaxations in a learned potential. The search had no starts from the learned potential PET-MAD. In 3,051 other cases its starts gave a neutral form over 0.1 eV (4% of a typical gap) below the other first starts' in 1.0%, and such a form of another defect in 2.4%. That test covered only neutral states. r²SCAN+rVV10 relaxed the lowest few at each charge in the main cell of 108 sites at Γ, and HSE06, which has no dispersion here, relaxed the lowest few of those, and each charge's shape at the next. r²SCAN+rVV10 also tried HSE06's lowest. rev-vdW-DF2 relaxed only r²SCAN+rVV10's lowest, or failing that HSE06's. Each of these three functionals has its own lattice, which is held. Forces were brought under 0.025 eV/Å. The charges from −2 to +2 were tried. The screened hybrid is a single point on HSE06's structure. It is r²SCAN with a share of exact exchange that follows the sheet's calculated screening, from 10% at short range to 100% at long range. Spin–orbit coupling is only in the values that name it, which are single points with any moment along the normal. Each listed charge's lowest state in the main cell was tested by our DFT code's search for lower electronic states. A charged cell is corrected to a lone defect by our own form of the dielectric-slab correction (after Komsa and others, Phys. Rev. X 4, 031044), with r²SCAN+rVV10's static polarisabilities and the far atoms' potentials.", "lab_check_and_known_error": "This kind missed its lab check for levels, sites and ionisation energies, and passed it for the type of doping. The levels were measured by tunnelling in Mo and W dichalcogenides on substrates, while these sheets are free, and are themselves uncertain by 0.1 to 0.35 eV. With spin–orbit shifts added, HSE06's one-electron levels missed 21 measured depths by 0.30 eV on average (14% of the gap, against a mark of 10%), mostly by being shallower, and ordered 87% of clearly different pairs rightly. Its charge transition levels missed 12 by 0.29 eV (15%), the screened hybrid's by 0.27 (14%), and both ordered only 55% rightly. HSE06 had the measured type of doping in 24 of 26 cases, and the site, shape or spin in 10 of 14, some of them measured on thicker crystals, and two hosts' ionisation energies missed by 3% on average. Before doubtful measurements were set aside those were 25 of 29, 10 of 15 and, for three hosts, 6%. No formation energy was checked against a measurement. In r²SCAN+rVV10, and mostly in Mo and W dichalcogenides, a cell about twice as large moved formation energies and levels by 0.02 eV on average (under 1% of the mean energy or gap), though a shallow carrier's can move by 0.2. In that functional VASP repeated 49 formation energies to 0.02 eV on average (0.7% of their mean size), and 99 levels to under 0.01 eV (0.3% of the gap). In 59 cases from across this kind, a search with three times the starts found an HSE06 state that was over 0.1 eV lower (4% of a typical gap) at 10 of 195 charges, by up to 0.85 eV, though at none in a Mo or W dichalcogenide.", "definitions": "A defect counts as named while its guests stay near their sites and no other atom leaves its own by most of a bond. Other defects of the same atoms, such as swaps, weren't searched in full. Charge transition levels are thermodynamic, between the lowest shapes and spins found at each charge, and include the weakly screened energy of charging a sheet in vacuum. Of the band gaps, only the screened hybrid's and G₀W₀'s have that energy too, so a level just beyond another method's edge (a negative depth) can be inside a free sheet's gap. The screened hybrid's depths can be a few tenths of an eV too large, as its gap is mostly wider than G₀W₀'s and lacks spin–orbit coupling. A substrate or a dielectric would narrow the gap, and make donors and acceptors shallower. A carrier spreads over the cell if its mean weight on the outer half of the atoms is over 60% of that on all. A charge that is only such a carrier isn't counted, and a method that doesn't hold a charge has no value for its levels. A defect that is positive at mid-gap acts as a donor, and one that is negative as an acceptor, while a neutral one may still be a deep trap. There two charges are given where a level lies within 0.1 eV, and a neutral defect's spread carrier counts as given up. The screening length is 2π times the in-plane polarisability. One-electron levels are Kohn–Sham eigenvalues above that method's valence band, aligned by the far atoms with no charge correction. They're among the ten bands on either side of the last filled one, less those that spread over the cell. Without spin or spin–orbit coupling each holds two electrons. HSE06's solid reservoirs have r²SCAN+rVV10's cells, which are scaled to its own minimum unless they hold layers, chains or molecules. In a limit that is rich in one of the host's elements, the monolayer sets the other's, and no further compound is considered. A method in which the monolayer is unstable against its elements has no such limits. Heights count from the bent sheet, and nearest atoms are in Å from the defect's middle, with z along the normal. Moments are Hirshfeld's. A small v is a vacancy.", "notes": ["P_Sn(+1) is counted, in r²SCAN+rVV10 and the runs that start from it, with another shape. There: One P lies on a site of Sn, with 6 Se at 2.47 Å.", "P_Sn(-1) has its P 0.02 Å from the site in r²SCAN+rVV10, from which rev-vdW-DF2 starts, against HSE06's 0.22.", "At the charge -2, r²SCAN+rVV10 didn't hold a further electron at the defect."], "host_values": {"lattice_constants_Å": {"HSE06": [3.823], "r²SCAN+rVV10": [3.815], "rev-vdW-DF2": [3.848]}, "bonds_in_HSE06_Å": {"Sn–Se": [2.7]}, "band_gap_eV": {"HSE06": 1.52, "screened hybrid": 2.36, "r²SCAN+rVV10": 1.1, "rev-vdW-DF2": 0.71, "r²SCAN+rVV10 with spin–orbit coupling": 1.08, "G₀W₀ from r²SCAN, on HSE06's structure": 2.19}, "valence_band_from_the_vacuum_eV": {"HSE06": -6.58, "screened hybrid": -7.05, "r²SCAN+rVV10": -6.34, "rev-vdW-DF2": -6.17, "r²SCAN+rVV10 with spin–orbit coupling": -6.29}, "static_screening_length_in_r²SCAN+rVV10_Å": 57.8, "carriers_trapped_by_the_perfect_sheet": {"about": "In the same cells and methods, the sheet with no defect was searched for a pair of holes or of electrons that traps itself, from joined atoms and broken bonds, and in HSE06 for a single carrier, from a few distortions. A positive depth means that they are lower trapped than in the band, and a negative one that the state is metastable. No barrier to trapping was calculated, and none of this was checked against a measurement.", "states": [{"carriers": "two holes", "structure_in_HSE06": "Of the host's atoms, these have drawn together: Se–Se from 3.82 to 2.39 Å. Of the host's atoms, these have drawn apart: Se–Sn from 2.70 to 3.85 Å (×2). The sheet bends by 0.2 Å across the cell.", "transition": "(+2/0)", "above_the_valence_band_eV": {"HSE06": -0.08, "screened hybrid": 0.24, "r²SCAN+rVV10": -0.44}}]}, "formation_energy_eV_per_formula_unit": {"HSE06": -1.22, "r²SCAN+rVV10": -1.11, "rev-vdW-DF2": -0.81}}, "formation_energy_when_neutral_eV": {"from black P and α-Sn": {"HSE06": 2.07, "r²SCAN+rVV10": 2.0, "rev-vdW-DF2": 1.64}, "on the two limits": "They are lower bounds, since a guest's own compounds with the host's elements may form first, which can raise them by several eV.", "Sn-rich, with P from black P": {"HSE06": 2.07, "r²SCAN+rVV10": 2.0, "rev-vdW-DF2": 1.64}, "Se-rich, with P from black P": {"HSE06": 0.85, "r²SCAN+rVV10": 0.89, "rev-vdW-DF2": 0.83}}, "charge_with_the_Fermi_level_at_mid_gap": {"HSE06": "+1 or 0", "screened hybrid": "0", "r²SCAN+rVV10": "0", "rev-vdW-DF2": "0"}, "charges_stable_within_the_gap": {"HSE06": [1, 0, -1], "screened hybrid": [1, 0, -1]}, "charge_transition_levels": [{"transition": "(+2/+1)", "from_the_vacuum_eV": {"HSE06": -6.98, "screened hybrid": -7.06, "r²SCAN+rVV10": -7.04, "rev-vdW-DF2": -6.85, "r²SCAN+rVV10 with spin–orbit coupling": -7.04}, "above_the_valence_band_eV": {"HSE06": -0.4, "screened hybrid": -0.01, "r²SCAN+rVV10": -0.71, "rev-vdW-DF2": -0.67, "r²SCAN+rVV10 with spin–orbit coupling": -0.75}, "below_the_conduction_band_eV": {"HSE06": 1.92, "screened hybrid": 2.37, "r²SCAN+rVV10": 1.81, "rev-vdW-DF2": 1.38, "r²SCAN+rVV10 with spin–orbit coupling": 1.82}, "notes_on_the_results": {"caution": ["In HSE06 and the screened hybrid the perfect sheet's own level for trapped holes is deeper than this one or within 0.2 eV of it, so in this step the defect holds them little better, if at all. At the charge +1, r²SCAN+rVV10 has another shape or spin than HSE06, and rev-vdW-DF2 starts from that."]}}, {"transition": "(+1/0)", "caution": "Some of these results are doubtful; see the notes after them.", "from_the_vacuum_eV": {"HSE06": -5.82, "screened hybrid": -6.0, "r²SCAN+rVV10": -6.07, "rev-vdW-DF2": -6.12, "r²SCAN+rVV10 with spin–orbit coupling": -6.05}, "above_the_valence_band_eV": {"HSE06": 0.76, "screened hybrid": 1.04, "r²SCAN+rVV10": 0.27, "rev-vdW-DF2": 0.05, "r²SCAN+rVV10 with spin–orbit coupling": 0.24}, "below_the_conduction_band_eV": {"HSE06": 0.76, "screened hybrid": 1.32, "r²SCAN+rVV10": 0.83, "rev-vdW-DF2": 0.66, "r²SCAN+rVV10 with spin–orbit coupling": 0.83}, "notes_on_the_results": {"caution": ["At the charge +1, r²SCAN+rVV10 has another shape or spin than HSE06, and rev-vdW-DF2 starts from that."]}}, {"transition": "(0/-1)", "from_the_vacuum_eV": {"HSE06": -5.43, "screened hybrid": -5.46, "r²SCAN+rVV10": -5.45, "rev-vdW-DF2": -5.56, "r²SCAN+rVV10 with spin–orbit coupling": -5.43}, "above_the_valence_band_eV": {"HSE06": 1.15, "screened hybrid": 1.59, "r²SCAN+rVV10": 0.89, "rev-vdW-DF2": 0.61, "r²SCAN+rVV10 with spin–orbit coupling": 0.86}, "below_the_conduction_band_eV": {"HSE06": 0.37, "screened hybrid": 0.77, "r²SCAN+rVV10": 0.21, "rev-vdW-DF2": 0.1, "r²SCAN+rVV10 with spin–orbit coupling": 0.21}}], "agreement_of_the_methods": "HSE06, r²SCAN+rVV10 and rev-vdW-DF2 agree on the sign of the formation energy from the elements, and span 0.43 eV, or 21% of the largest. HSE06, screened hybrid, r²SCAN+rVV10 and rev-vdW-DF2 agree on its charge at mid-gap, though a level lies close to there. From the vacuum, the 4 functionals' (+2/+1) levels span 0.21 eV, or 14% of HSE06's gap. From the vacuum, the 4 functionals' (+1/0) levels span 0.30 eV, or 20% of HSE06's gap. From the vacuum, the 4 functionals' (0/-1) levels span 0.13 eV, or 9% of HSE06's gap.", "states": [{"charge": 2, "method": "HSE06", "net_spin_μB": 1, "structure": "One Se lies 0.41 Å inwards and 1.01 Å sideways from a site of Se, with 1 P at 2.25 Å and 1 Sn at 2.94 Å. From it, that site's other neighbours are 1 Sn at 3.53 Å. One P lies 0.94 Å along the normal and 0.36 Å sideways from a site of Sn, with 4 Se at 2.22 (×3) and 2.25 Å. From it, that site's other neighbours are 2 Se at 3.57 and 3.77 Å. Those two sites are 2.71 Å apart. Of the host's atoms, these have drawn apart: Se–Sn from 2.70 to 3.30 Å. The sheet bends by 0.2 Å across the cell.", "largest_moments_μB": ["Se 0.51", "Se 0.27"], "Bader_charges_e": ["Se -0.28", "P +0.48"], "one_electron_levels_in_the_gap_eV": {"HSE06": ["0.05: up, filled, 93% on Se, 7% on Sn", "1.17: down, empty, 86% on Se, 12% on Sn"], "r²SCAN+rVV10 with spin–orbit coupling": ["0.02 (×2): filled", "0.50: empty"]}, "charge_correction_eV": 2.19, "nearest_atoms": ["Se 0.08 0.45 1.11", "P -0.08 -0.45 -0.94", "Se -1.96 0.30 -1.83", "Se -0.17 -2.62 -1.40", "Se 1.79 0.28 -1.90", "Sn 1.79 2.48 -0.15", "Se 1.91 -1.79 1.71", "Se -2.27 -1.92 1.75", "Sn -2.28 2.61 -0.36", "Se -3.84 1.47 1.43", "Se 1.66 4.58 1.50", "Se 3.64 1.44 1.46", "Se -2.13 4.61 1.42", "Sn 1.75 -4.02 0.18", "Se -0.18 3.55 -1.63", "Sn -2.30 -4.10 0.39", "Sn -4.16 -0.94 0.29", "Sn 3.77 -0.84 0.06"]}, {"charge": 1, "method": "HSE06", "net_spin_μB": 0, "structure": "One P lies 0.90 Å along the normal and 0.42 Å sideways from a site of Sn, with 4 Se at 2.22 (×3) and 2.29 Å. From it, that site's other neighbours are 2 Se at 3.71 Å. Of the host's atoms, these have drawn apart: Se–Sn from 2.70 to 3.21 Å and Se–Sn from 2.70 to 3.22 Å. The sheet bends by 0.3 Å across the cell.", "Bader_charges_e": ["P +0.48"], "one_electron_levels_in_the_gap_eV": {"HSE06": ["0.12: filled, 92% on Se, 7% on Sn"], "r²SCAN+rVV10 with spin–orbit coupling": ["0.64 (×2): empty"]}, "charge_correction_eV": 0.55, "nearest_atoms": ["P 0.00 0.00 -0.91", "Se 0.00 1.22 1.03", "Se 0.00 -2.19 -1.29", "Se -1.88 0.67 -1.88", "Se 1.89 0.66 -1.87", "Se -2.08 -1.49 1.78", "Se 2.09 -1.49 1.78", "Sn -1.95 2.88 -0.24", "Sn 1.95 2.88 -0.24", "Sn 2.04 -3.65 0.38", "Sn -2.03 -3.65 0.38", "Sn 3.95 -0.54 0.28", "Sn -3.95 -0.54 0.28", "Se 0.00 4.00 -1.71"], "next_states_found": [{"higher_by_eV": {"HSE06": 0.13}, "net_spin_μB": 0, "structure": "One P lies on a site of Sn, with 6 Se at 2.45 Å."}]}, {"charge": 0, "method": "HSE06", "net_spin_μB": 1, "structure": "One P lies on a site of Sn, with 6 Se at 2.54 (×4) and 2.55 (×2) Å.", "largest_moments_μB": ["P 0.13", "Se 0.12", "Se 0.12", "Se 0.12", "Se 0.12", "Se 0.12", "Se 0.12"], "Bader_charges_e": ["P +0.53"], "one_electron_levels_in_the_gap_eV": {"HSE06": ["0.57: up, filled, 78% on Se, 15% on P, 8% on Sn", "1.18: down, empty, 74% on Se, 14% on Sn, 12% on P"], "r²SCAN+rVV10 with spin–orbit coupling": ["0.41: filled", "0.69: empty"]}, "nearest_atoms": ["P 0.00 0.00 0.00", "Se 0.00 -2.03 -1.51", "Se 1.76 1.02 -1.51", "Se -1.77 1.02 -1.51", "Se 1.77 -1.02 1.51", "Se -1.77 -1.02 1.51", "Se 0.00 2.05 1.52", "Sn 1.88 -3.26 0.00", "Sn 3.77 0.00 0.00", "Sn -1.89 3.27 0.01", "Sn 1.88 3.27 0.01", "Sn -1.89 -3.26 0.01", "Sn -3.77 0.00 0.00"], "next_states_found": [{"higher_by_eV": {"HSE06": 0.41}, "net_spin_μB": 1, "structure": "One P lies 0.89 Å along the normal and 0.40 Å sideways from a site of Sn, with 4 Se at 2.22 (×3) and 2.28 Å. From it, that site's other neighbours are 2 Se at 3.70 Å. Of the host's atoms, these have drawn apart: Se–Sn from 2.70 to 3.19 Å and Se–Sn from 2.70 to 3.20 Å. The sheet bends by 0.3 Å across the cell."}]}, {"charge": -1, "method": "HSE06", "net_spin_μB": 0, "structure": "One P lies 0.22 Å along the normal from a site of Sn, with 3 Se at 2.43 Å. From it, that site's other neighbours are 3 Se at 2.93 Å.", "Bader_charges_e": ["P +0.51"], "one_electron_levels_in_the_gap_eV": {"HSE06": ["0.50: filled, 77% on Se, 15% on P, 8% on Sn"], "r²SCAN+rVV10 with spin–orbit coupling": ["0.50 (×2): filled"]}, "charge_correction_eV": 0.56, "nearest_atoms": ["P 0.00 0.00 -0.10", "Se -1.76 1.02 -1.43", "Se 1.76 1.02 -1.43", "Se 0.00 -2.04 -1.43", "Se 0.00 2.30 1.71", "Se -1.99 -1.15 1.71", "Se 1.99 -1.15 1.71", "Sn 1.91 -3.23 0.14", "Sn 3.76 -0.04 0.14", "Sn 1.85 3.27 0.15", "Sn -1.91 -3.23 0.14", "Sn -1.84 3.27 0.14", "Sn -3.76 -0.04 0.14"], "next_states_found": [{"higher_by_eV": {"HSE06": 0.02}, "net_spin_μB": 0, "structure": "One P lies on a site of Sn, with 6 Se at 2.60 (×2), 2.63 (×2), 2.65 and 2.67 Å."}]}], "lowest_neutral_shapes_of_the_search": [{"method": "r²SCAN+rVV10, roughly, in the small cell", "above_the_lowest_eV": 0.0, "net_spin_μB": 1, "structure": "One P lies on a site of Sn, with 6 Se at 2.54 (×2), 2.56 (×2) and 2.58 (×2) Å."}, {"method": "r²SCAN+rVV10, roughly, in the small cell", "above_the_lowest_eV": 0.87, "net_spin_μB": 1, "structure": "One P lies 0.93 Å along the normal and 0.39 Å sideways from a site of Sn, with 4 Se at 2.22, 2.24 and 2.27 (×2) Å. From it, that site's other neighbours are 2 Se at 3.65 and 3.77 Å. Of the host's atoms, these have drawn apart: Se–Sn from 2.71 to 3.18 Å. The sheet bends by 0.1 Å across the cell."}], "run_times": ["r²SCAN+rVV10 single point in our DFT code (36 atoms): 18 s on 4 vCPUs (AMD EPYC).", "r²SCAN+rVV10 rough relaxations of the search, up to eight in turn, in our DFT code, 15 runs (36 atoms): 63 to 1,317 s each on 4 vCPUs (AMD EPYC 9755).", "relaxations with a learned potential, and not DFT (36 atoms): 3 s on one shared H100.", "r²SCAN+rVV10 single point in our DFT code, 6 runs (108 atoms): 45 to 256 s each on 16 vCPUs (AMD EPYC, AMD EPYC 9755, Intel Xeon Platinum 8488C).", "r²SCAN+rVV10 relaxation in our DFT code, 9 runs (108 atoms): 160 to 690 s each on 16 vCPUs (AMD EPYC 9755, Intel Xeon 6975P-C).", "HSE06 single point in our DFT code (108 atoms): 14 s on one H200.", "HSE06 relaxation in our DFT code, 13 runs (108 atoms): 15 to 43 s each on one H100.", "HSE06 search for a lower electronic state in our DFT code, 5 runs (108 atoms): 37 to 45 s each on one H100.", "r²SCAN+rVV10 search for a lower electronic state in our DFT code, 5 runs (108 atoms): 246 to 429 s each on 16 vCPUs (AMD EPYC 9755, Intel Xeon 6975P-C).", "screened hybrid single point in our DFT code (108 atoms): 36 s on one H200.", "screened hybrid single point with a search for a lower electronic state in our DFT code, 4 runs (108 atoms): 50 to 113 s each on one H100.", "rev-vdW-DF2 single point in our DFT code (108 atoms): 47 s on 16 vCPUs (AMD EPYC).", "rev-vdW-DF2 relaxation with a search for a lower electronic state in our DFT code, 4 runs (108 atoms): 130 to 464 s each on 16 vCPUs (AMD EPYC 9755, Intel Xeon 6975P-C).", "r²SCAN+rVV10 spin–orbit single point in our DFT code (108 atoms): 14 s on one H200.", "r²SCAN+rVV10 spin–orbit single point with a search for a lower electronic state in our DFT code, 4 runs (108 atoms): 14 to 44 s each on one H100."]}